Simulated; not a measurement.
{"step": "CH3CH(CH3)NCHC* → CH3C(CH3)NCHC* + H*", "face": "CoSi₂(111)", "about": "Part of a network of reactions for the thermal atomic layer deposition of CoSi2 on itself. The slab was cut from the crystal at rev-vdW-DF2's lattice (a = 5.349 Å), and is 10.7 Å thick, with its lowest 50% of atoms held and Si outermost. In rev-vdW-DF2 it had the lowest surface energy of 18 endings of 9 low-index faces that aren't polar, each in its smallest cell, at chemical potentials midway between those of the film's equilibria with its two neighbouring solids. In rev-vdW-DF2's tests of this slab with Cl, CO and an adatom, a finer k-mesh than the energies' moved an energy of adsorption by up to 0.02 eV (1.6%), a wider cell (where the site was the same) by 0.01 eV (1.2%), and more held layers by 0.09 eV (7.5%), where the percentages are of those energies' mean size.", "method": "Plane-wave PAW DFT in our DFT code. rev-vdW-DF2 made the structures and vibrations, from starts that learned potentials proposed, and r²SCAN+rVV10, optB88-vdW and RPBE are single points on those structures. optB88-vdW is close kin to rev-vdW-DF2, so their agreement shows little, and RPBE has no dispersion, so it binds large fragments too weakly. A star marks what is adsorbed. Each fragment is alone in its cell on a clean face, where a film that grows is crowded and rough. Energies are electronic, with no zero-point energy unless they say so. The slab is Co36Si72, with its lowest 54 atoms held, in a cell of 1.12 nm² by 30 Å, with a dipole correction. Its k-mesh is 2×2 shifted for structures and 3×3 shifted for energies, which are extrapolated from a Gaussian smearing of 0.2 eV. Each energy had a search for lower electronic states. rev-vdW-DF2's also tested for a magnet, and the other methods have spin only where it found one. Wavenumbers are with the slab held still, so by the reduced mass the stretch of a bond to one of its atoms is too low, by up to about half where that atom is much the lighter. Reactants and products are each at their lowest found, and apart, from runs that aren't among those timed here. Atoms count as bonded within 1.22 times the sum of their covalent radii plus 0.1 Å, and hollows of different stacking aren't told apart.", "search": "The learned potential PET-MAD began 18 scans and 40 guesses with the bonds half made, and refined the lowest, which it also tried at 24 other places. Another learned potential climbed from 32 copies of the lowest tops. DFT tried 2 of the lowest paths, and a lower one may exist. Moves between sites and conformers are taken to be faster than the step. One calculator jumped between all these structures, which is the likely cause of any warning on its trajectory's energy.", "known_errors": ["Against 15 barriers of small molecules on Ru, Rh, Ir and NiAl, derived from measurements (three are those of functionals that match molecular beams, one of them RPBE), the mean absolute error was 0.41 eV (46% of the mean size) in rev-vdW-DF2, 0.50 (55%) in r²SCAN+rVV10, 0.35 (39%) in optB88-vdW and 0.16 (18%) in RPBE. On average rev-vdW-DF2 put the 7 from the gas 0.56 eV (77%) too low, the 5 splittings on the surface 0.29 eV (31%) too low and the 3 recombinations 0.28 eV (22%) too high. In rev-vdW-DF2, 29 differences between them of over 0.2 eV (0.87 on average) were 58% off, and 86% had the right sign. So rev-vdW-DF2 missed our pass mark (0.2 eV and 25%, with differences under 50% off and 85% right in sign). RPBE met it. Trends between faces are barely tested. No measured case had a halogen, a precursor or a large ligand, or was on Mo or a silicide.", "A random 162 steps were searched again on PET-MAD alone, about three times as hard and from another seed. In rev-vdW-DF2 its top was over 0.1 eV lower (about 14% of a typical barrier) in 24, and that much higher in 11. Only 10 of the lower ones were converged saddles that lead to the products, and those were at most 0.5 eV lower.", "As a test of the program alone, VASP made r²SCAN+rVV10 single points on the same structures for 1099 steps of smaller fragments without spin. Its barriers differed from our DFT code's by a mean 0.004 eV (0.6% of their mean size), and by at most 0.03."], "outcome": "The top is a saddle that was converged on DFT's forces, with a negative curvature along its mode. DFT relaxations from its two sides gave the structures before and after it. Those could stop at 0.05 eV/Å, so either may be a shelf and no true minimum.", "top_above_the_reactants_eV": {"rev-vdW-DF2": 1.24, "r²SCAN+rVV10": 1.25, "optB88-vdW": 1.32, "RPBE": 1.47, "range": "0.23 eV, 17% of their mean size (0.08 eV without RPBE)"}, "reaction_energy_eV": {"rev-vdW-DF2": 0.41, "r²SCAN+rVV10": 0.36, "optB88-vdW": 0.46, "RPBE": 0.38, "range": "0.10 eV, 25% of their mean size (0.10 eV without RPBE)", "signs": "agree"}, "rates": {"about": "By transition-state theory, at kT/h over the highest in free energy of the top and the two sides, with no tunnelling, diffusion or count of equivalent paths. Where two fragments meet, a constant is per site, and is to be multiplied by both coverages. The adsorbate's atoms vibrate harmonically on a rigid slab, with imaginary modes and those under 50 cm⁻¹ raised to that, which understates the entropy of what is loosely bound.", "°C": [200, 300, 400], "forward": {"rev-vdW-DF2_zero_point_change_to_the_top_eV": -0.21, "rev-vdW-DF2_prefactor_over_the_top_at_300_°C_per_s": "2.3e+12", "log10_rate_constant_per_s": {"rev-vdW-DF2": [1.4, 3.3, 4.7], "r²SCAN+rVV10": [1.2, 3.2, 4.6], "optB88-vdW": [0.4, 2.6, 4.1], "RPBE": [-1.2, 1.2, 3.0], "range": [2.6, 2.1, 1.7], "range_without_RPBE": [1.0, 0.7, 0.6]}}, "backward": {"rev-vdW-DF2_zero_point_change_to_the_top_eV": -0.05, "rev-vdW-DF2_prefactor_over_the_top_at_300_°C_per_s": "1.4e+12", "log10_rate_constant_per_s": {"rev-vdW-DF2": [3.8, 5.3, 6.3], "r²SCAN+rVV10": [3.1, 4.7, 5.8], "optB88-vdW": [3.5, 5.0, 6.1], "RPBE": [1.0, 3.0, 4.4], "range": [2.8, 2.3, 1.9], "range_without_RPBE": [0.7, 0.6, 0.5]}}}, "in_rev-vdW-DF2": {"apart": {"CH3CH(CH3)NCHC*": "C to 1 Co and 1 Si; N to 1 Si", "CH3C(CH3)NCHC*": "C to 1 Co and 1 Si; N to 1 Si", "H*": "H to 1 Co and 1 Si"}, "along_the_path": {"before": {"eV_against_the_top_on_the_structures_mesh": -1.22, "parting_C5–H6_Å": 1.11, "bonded": "C to 1 Co and 1 Si; N to 1 Si"}, "top": {"eV_against_the_top_on_the_structures_mesh": 0.0, "parting_C5–H6_Å": 1.57, "bonded": "C to 1 Co and 1 Si; N to 1 Si; H to 1 Co"}, "after": {"eV_against_the_top_on_the_structures_mesh": -0.8, "parting_C5–H6_Å": 3.26, "bonded": "C to 1 Co and 1 Si; N to 1 Si; H to 1 Co and 1 Si"}}, "at_the_top": {"bonds_to_the_slab_Å": {"C1–Si(s)": [1.82], "C1–Co(s)": [1.9], "N4–Si(s)": [1.92], "H6–Co(s)": [1.71]}, "own_bonds_Å": {"C1–C2": 1.37, "C2–N4": 1.37, "N4–C5": 1.38, "C5–C7": 1.5, "C5–C11": 1.5}, "bader_charge_e": -1.43, "bader_charges_e": {"C1": -0.95, "C2": 0.4, "N4": -1.36, "C5": 0.41, "C7": 0.02, "C11": 0.02}, "work_function_eV": {"clean": 5.15, "with_it": 4.13}, "d_band_centre_of_the_bonded_atoms_when_clean_eV": -1.26, "largest_move_of_a_slab_atom_Å": 0.17, "wavenumbers_cm-1": "945i 87 102 150 164 198 206 239 317 335 376 434 454 529 565 704 755 808 855 918 938 966 1009 1129 1178 1240 1249 1338 1347 1360 1404 1411 1431 1437 1461 2913 2921 2977 2981 3014 3020 3053", "structure_Å": "C1 0.00 0.00 1.08; C2 0.20 0.91 2.07; H3 0.86 0.73 2.93; N4 -0.38 2.15 1.95; C5 0.23 3.29 2.42; H6 0.85 3.81 1.08; C7 -0.68 4.45 2.73; H8 -0.15 5.41 2.66; H9 -1.55 4.46 2.06; H10 -1.05 4.33 3.76; C11 1.46 3.18 3.28; H12 1.19 2.79 4.28; H13 1.90 4.18 3.42; H14 2.21 2.52 2.84; Co(s) -0.90 0.13 -0.59; Si(s) 1.09 -1.10 0.12; Si(s) -0.97 2.28 0.12; Co(s) 1.01 3.40 -0.57"}}, "run_times": ["a search for a fragment's poses with the learned potential PET-MAD (122 atoms): 641 s on 16 vCPUs (AMD EPYC).", "a search for a step's saddles with the learned potential PET-MAD (122 atoms): 2,302 s on 16 vCPUs (AMD EPYC).", "rev-vdW-DF2 search for a saddle and its ends in our DFT code, with the learned potential PET-MAD choosing the steps (122 atoms): 1,149 s on 16 vCPUs (Intel Xeon).", "rev-vdW-DF2 relaxation of a slab in our DFT code (108 atoms): 32 s on 16 vCPUs (AMD EPYC).", "rev-vdW-DF2 single point on a slab in our DFT code, with a search for lower electronic states, 3 runs (108 to 122 atoms): 27 to 418 s each on 16 vCPUs (AMD EPYC).", "r²SCAN+rVV10 single point on a slab in our DFT code, with a search for lower electronic states, 2 runs (108 to 122 atoms): 159 to 190 s each on 16 vCPUs (AMD EPYC).", "optB88-vdW single point on a slab in our DFT code, with a search for lower electronic states, 2 runs (108 to 122 atoms): 43 to 75 s each on 16 vCPUs (AMD EPYC).", "RPBE single point on a slab in our DFT code, with a search for lower electronic states, 2 runs (108 to 122 atoms): 38 to 92 s each on 16 vCPUs (AMD EPYC, Intel Xeon).", "searches for saddles and their ends with a learned potential, and not DFT (122 atoms): 23 s on one shared H100.", "rev-vdW-DF2 force constants of an adsorbate by finite differences in our DFT code, 3 runs (122 atoms): 457 to 1,379 s each on 16 vCPUs (AMD EPYC, Intel Xeon)."]}